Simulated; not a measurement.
{"formula": "Ba2CoF6", "space_group": "C2/m", "property": "orbital make-up of the electronic states", "method": {"name": "r²SCAN+U (U = 2.3 eV on Co), with Löwdin's projections of the states", "program": "our DFT code", "known_error": "In our tests on eleven compounds of Cr to Ni, VASP's U, which acts on other orbitals than our DFT code's, gave the d states 1 to 9 points more of the valence edge, in one made the lowest empty state another band's, and moved the d states' centre up by up to 0.4 eV and the anion's p down by up to 0.6 in the five where those were compared, while another choice of orbitals often changes a share by 10 to 60% of itself."}, "notes": ["Our DFT code projects the states on free atoms' orbitals, made orthogonal by Löwdin's method, and our own script averages over energy, so counts and shares are approximate.", "A shell's centre is the mean energy of the middle 80% of its filled states, over all its element's atoms, and its marks are the means around their 10% and 90% points. Its count includes its share of the bonds, so a formally empty shell has one too.", "What a shell has below the lowest energy that is counted, as in the 2s bands of N, O and F, is left out, so its count can be short.", "Energies are from the valence-band top, and states are counted down to −12 eV, or −17 for Ba 5p. A shell may have gaps between its marks, so its centre is a mean and needn't be a level. Weight in a distant band can pull a mark far out, and the centre too.", "The U lowers the filled states of the shell that it acts on and raises the empty ones, so these figures depend on its size.", "The shares of the highest filled and the lowest empty state are means over any states that are degenerate with them. Those within 0.3 eV can differ, since a flatter band nearby can outweigh that state.", "The rest of the states lies in shells that aren't named, such as most elements' outer s, or in no orbital, as between the atoms. Most metals' empty p shells aren't projected on, so their neighbours' counts and shares take in part of that weight.", "The empty d shell of Ba is projected on for the shares, and not for the counts.", "The d shell of Ba is wide enough to take in part of the neighbours' states, so its weight in the filled states can be too high.", "These states are calculated without spin–orbit coupling, which would split Ba 5p.", "The remaining notes are on the crystal's structure and ground state.", "In our tests on five chlorides and bromides, the gap in r²SCAN with a U was up to 1.5 eV too narrow. We have tested no fluoride, whose gap may be several eV too narrow.", "r²SCAN+U can choose the wrong magnetic order, or give one to a crystal that really has none.", "With a U, an order of the d orbitals can distort a crystal far more than it really does."], "caution": "The crystal's structure or ground state is in some doubt; see the notes after the results.", "structure": {"cell": {"a": 10.126, "b": 5.67, "c": 6.056, "beta": 126.29}, "sites": [["Ba", "4i", 0.247, 0, 0.7452], ["Co", "2a", 0, 0, 0], ["F", "4i", 0.2405, 0, 0.3086], ["F", "8j", 0.0346, 0.2449, 0.7991]], "relaxed_in": "r²SCAN+U (U = 2.3 eV on Co)", "starting_structure": "a calculated one from the Alexandria database"}, "values": {"filled_shells": {"Ba 5p": {"electrons_per_atom": 5.9, "centre_eV": -11.23, "lower_mark_eV": -11.5, "upper_mark_eV": -10.4}, "Co 3d": {"electrons_per_atom": 7.2, "centre_eV": -2.14, "lower_mark_eV": -5.3, "upper_mark_eV": 0.0}, "F 2p": {"electrons_per_atom": 5.8, "centre_eV": -3.68, "lower_mark_eV": -5.0, "upper_mark_eV": -2.6}}, "shares_within_0.3_eV_of_the_valence_band_top_percent": {"Co 3d": 86, "F 2p": 13}, "shares_within_0.3_eV_of_the_conduction_band_bottom_percent": {"Co 3d": 94, "F 2p": 4, "Ba 5d": 1, "the rest": 1}, "shares_of_the_highest_filled_state_percent": {"Co 3d": 86, "F 2p": 13}, "shares_of_the_lowest_empty_state_percent": {"Co 3d": 94, "F 2p": 4, "Ba 5d": 1, "the rest": 1}}, "ground_state": {"method": "r²SCAN+U", "program": "our DFT code", "energy_above_hull_meV_per_atom": 62, "magnetic_order": "antiferromagnetic", "kind_of_order_is_decided_in_this_method": false}, "notes_on_the_results": {"notes": ["The highest energy at which Ba 5p holds most of the states is −11.00 eV, and the next band begins 5.40 eV above that.", "The remaining notes are on the crystal's structure and ground state.", "The crystal's relaxation began in space group I4/mmm with 9 atoms in the primitive cell, and didn't keep that symmetry.", "Another structure of this formula, one built by analogy with a form of Ba₂CuF₆, in space group Cmce, lies 61 meV per atom below the crystal.", "Another structure of this formula, one from the Materials Project in space group I4/mmm, lies 55 meV per atom below the crystal.", "The magnetic order is undecided, since the lowest states are too close to rank with confidence.", "The gap depends on the order: in r²SCAN+U and on the same k-points, another state, with a net moment of 3.0 μB per formula unit, has a gap that is 0.07 eV narrower.", "The electrons with a U may settle in several states, and this is the lowest that a search found in this cell."]}, "run_times": {"this_property": ["Our DFT code, r²SCAN+U single point with density of states, 2 runs (18 atoms, 75 k-points, 700-point k-mesh for the density of states, spin-polarised): 2.5 to 3.4 min each on 16 vCPUs (Intel Xeon).", "Of these, the runs added for the analysis of the shells (methods run: r²SCAN+U) used 41 vCPU-minutes.", "Of these, the runs added for the analysis of the band edges (methods run: r²SCAN+U) used 55 vCPU-minutes.", "A calculation may also rest on runs that weren't added for it."]}}